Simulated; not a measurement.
{"formula": "La6Ge2PS3", "space_group": "C2/m", "property": "Bader charges", "method": {"name": "r²SCAN+rVV10, with Bader's analysis of the density", "program": "our DFT code", "known_error": "In our tests on over 100 crystals, our DFT code's and VASP's mean charges of an element differed by 0.01 e in the median, and by about 0.3 e at most, in perchlorates, where our DFT code's match a calculation with all the electrons."}, "notes": ["Sites are numbered by element in the order of the structure's list, and are given only where an element's atoms differ by 0.05 e or more.", "A Bader charge is not an oxidation state: in a salt it's usually smaller, and in an alloy it also counts how the atoms share the space.", "Our own script averages the atoms' charges, and gives any maximum of the density on a bond between two like atoms of a non-metal or metalloid to those atoms.", "Electrons between the atoms, as in an electride, count as an atom's unless the density has a maximum there."], "structure": {"cell": {"a": 18.607, "b": 4.292, "c": 8.521, "beta": 102.71}, "sites": [["La", "4i", 0.1654, 0, 0.0826], ["La", "4i", 0.1665, 0, 0.5828], ["La", "4i", 0.4993, 0, 0.754], ["Ge", "4i", 0.3345, 0, 0.6694], ["P", "2a", 0, 0, 0], ["S", "2c", 0, 0, 0.5], ["S", "4i", 0.3341, 0, 0.1664]], "relaxed_in": "r²SCAN+rVV10", "starting_structure": "a calculated one from the Alexandria database"}, "values": {"mean_charges_e": {"La": 1.63, "Ge": -1.82, "P": -1.79, "S": -1.45}, "charges_of_unlike_sites_e": {"La1": 1.62, "La2": 1.6, "La3": 1.67}, "mean_basin_volumes_Å3": {"La": 23.1, "Ge": 35.1, "P": 32.6, "S": 30.2}}, "ground_state": {"method": "r²SCAN+rVV10", "program": "our DFT code", "energy_above_hull_meV_per_atom": 17, "magnetic_order": "none"}, "run_times": {"this_property": ["Our DFT code, r²SCAN+rVV10 single point with Bader charges (12 atoms, 288 k-points): 22 s on 16 vCPUs (AMD EPYC)."]}}